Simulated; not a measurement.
{"formula": "CaSi", "space_group": "Cmcm", "property": "orbital make-up of the electronic states", "method": {"name": "r²SCAN, with Löwdin's projections of the states", "program": "our DFT code", "known_error": "In our tests on 61 crystals, our DFT code and VASP agreed within 0.05 eV on a centre and 1 point on a share nine times in ten, but another choice of orbitals often changes a share by 10 to 60% of itself, and typically moves a centre by 0.1 eV, or by 0.3 for an early metal's d and 0.7 for a metal's p."}, "notes": ["Our DFT code projects the states on free atoms' orbitals, made orthogonal by Löwdin's method, and our own script averages over energy, so counts and shares are approximate.", "A shell's centre is the mean energy of the middle 80% of its filled states, over all its element's atoms, and its marks are the means around their 10% and 90% points. Its count includes its share of the bonds, so a formally empty shell has one too.", "Energies are from the Fermi level, and states are counted down to −17 eV. A shell may have gaps between its marks, so its centre is a mean and needn't be a level. Weight in a distant band can pull a mark far out, and the centre too.", "Densities of states are of both spins, and are converged to about 5%, except beside narrow peaks and in dips. Those at the Fermi level are averaged over about 0.1 eV, so beside a steep edge they take in its tail.", "The rest of the states lies in shells that aren't named, such as most elements' outer s, or in no orbital, as between the atoms. Most metals' empty p shells aren't projected on, so their neighbours' counts and shares take in part of that weight.", "The empty d shell of Ca is projected on for the shares, and not for the counts.", "The d shell of Ca is wide enough to take in part of the neighbours' states, so its weight at the Fermi level can be too high.", "The remaining notes are on the crystal's structure and ground state.", "A crystal with this formula and space group has been made, but this one began from another, predicted structure, and needn't have the same arrangement of atoms."], "values": {"filled_shells": {"Si 3p": {"electrons_per_atom": 3.6, "centre_eV": -2.68, "lower_mark_eV": -6.2, "upper_mark_eV": -1.0}}, "states_at_the_fermi_level_per_eV_per_atom": 0.42, "mean_states_per_eV_per_atom_in_ranges_from_the_fermi_level": {"−1.5 to 0 eV": 0.31, "−0.3 to 0 eV": 0.36, "0 to 0.3 eV": 0.38, "0 to 1.5 eV": 0.47}, "shares_at_the_fermi_level_percent": {"Ca 3d": 54, "Si 3p": 30, "the rest": 16}, "states_at_the_fermi_level_per_eV_per_atom_of_its_element": {"Ca 3d": 0.45, "Si 3p": 0.25}}, "structure": {"cell": {"a": 4.543, "b": 13.058, "c": 6.415}, "sites": [["Ca", "4c", 0, 0.0468, 0.25], ["Ca", "4c", 0, 0.775, 0.25], ["Si", "8f", 0, 0.4094, 0.0629]], "relaxed_in": "r²SCAN", "starting_structure": "a calculated one from the Alexandria database"}, "ground_state": {"method": "r²SCAN", "program": "our DFT code", "energy_above_hull_meV_per_atom": 22, "magnetic_order": "none"}, "notes_on_the_results": {"notes": ["Within 1.5 eV of the Fermi level the density of states, per eV and atom and averaged over about 0.1 eV, is highest (0.69) at +0.85 eV. Within 1.5 eV of the Fermi level it is lowest (0.20) at −0.50 eV.", "The remaining notes are on the crystal's structure and ground state.", "The crystal lies 22 meV per atom above another structure of this formula, a measured one (COD 1537395) in space group Cmcm too but with its atoms arranged differently."]}, "run_times": {"this_property": ["Our DFT code, r²SCAN single point with density of states, 2 runs (8 atoms, 384 k-points, 2,250-point k-mesh for the density of states): 24 to 36 s each on 16 vCPUs (Intel Xeon).", "Of these, the runs added for the analysis of the shells (methods run: r²SCAN) used 9.6 vCPU-minutes.", "Of these, the runs added for the analysis of the Fermi level (methods run: r²SCAN) used 6.4 vCPU-minutes.", "A calculation may also rest on runs that weren't added for it."]}}